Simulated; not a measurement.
{"formula": "RbCaBr2Cl", "space_group": "P4/mbm", "property": "relaxed structure and formation energy", "method": {"name": "r²SCAN+rVV10", "program": "dft"}, "notes": ["A learned potential took the relaxation's first steps, and DFT finished it. No distortion of lower symmetry was looked for, except any that an order of spins or orbitals brings, so the crystal may be unstable against one.", "The hull is built from a list of measured and predicted phases of these elements, in the same method. Most of those were relaxed by a learned potential and then loosely by DFT, which in a few left the potential's cell as it was.", "The formation energy is relative to bcc Rb, fcc Ca, solid Br₂ and Cl₂ molecules.", "Our list of phases has no other structure of this formula, so none was compared.", "The gap of a halide in r²SCAN+rVV10 is typically 25 to 35% too narrow, by our tests."], "structure": {"cell": {"a": 7.864, "c": 5.389}, "sites": [["Rb", "2c", 0, 0.5, 0.5], ["Ca", "2a", 0, 0, 0], ["Br", "4g", 0.1956, 0.6956, 0], ["Cl", "2b", 0, 0, 0.5]], "relaxed_in": "r²SCAN+rVV10", "before_relaxation": {"source": "a calculated one, made by putting other elements into a structure from the Materials Project or the Crystallography Open Database and relaxing it with the learned potential PET-OMat", "space_group": "P4/mbm", "cell": {"a": 8.032, "c": 5.45}, "sites": [["Rb", "2c", 0, 0.5, 0.5], ["Ca", "2a", 0, 0, 0], ["Br", "4g", 0.1962, 0.6962, 0], ["Cl", "2b", 0, 0, 0.5]]}}, "values": {"formation_energy_eV_per_atom": -2.339, "energy_above_hull_meV_per_atom": 23, "cohesive_energy_eV_per_atom": 3.8, "band_gap_eV": 5.3, "gap_is_direct": false, "least_direct_gap_eV": 5.35, "density_g_per_cm3": 3.2, "volume_Å3_per_atom": 33.33, "magnetic_order": "none", "dimensions_of_bonding": 3, "is_polar": false, "nearest_neighbours_Å": {"Ca–Cl": 2.69, "Ca–Br": 2.85, "Rb–Br": 3.46}, "neighbours": {"Rb": "4 Br at 3.46 Å and 4 Cl at 3.93 Å [distorted RbBr₄Cl₄ cube]", "Ca": "2 Cl at 2.69 Å and 4 Br at 2.85 Å [CaCl₂Br₄ octahedron]", "Br": "2 Ca at 2.85 Å (155° apart) and 2 Rb at 3.46 Å", "Cl": "2 Ca at 2.69 Å (180° apart) and 4 Rb at 3.93 Å"}, "lowest_mixture_of_other_formulas": [{"formula": "RbCaBr3", "space_group": "Cmcm", "share_of_atoms": 0.667, "formation_energy_eV_per_atom": -2.219, "structure_is_by_analogy": true}, {"formula": "RbCaCl3", "space_group": "Pnma", "share_of_atoms": 0.333, "formation_energy_eV_per_atom": -2.646, "structure_is_from": "Alexandria"}], "energy_above_that_mixture_meV_per_atom": 23}, "notes_on_the_results": {"notes": ["Through its 4 Br and 2 Cl, Ca shares corners with 6 Ca (Ca–Cl/Br–Ca 155 to 180°). That count leaves out Rb.", "No moments survive from a start with parallel spins.", "The band gap is indirect, from Z to Γ. The least direct gap lies at Γ."], "on_the_method": {"known_error": "On compounds with a large volume per atom in our tests, it missed measured formation enthalpies by 0.06 eV per atom and volumes by 1.7% on average. Its competing phases and elements may have used any of our builds. Put on one zero, their energies agreed within 0.13 meV per atom in nine of ten, but about one magnetic run in fifty ended in another state."}}, "run_times": {"relaxation_and_ground_state": ["The learned potential PET-MAD, first guess at the structure, which DFT may not use (10 atoms): 11 s on 4 vCPUs (AMD EPYC).", "r²SCAN+rVV10 single point, 2 runs (10 atoms): 7 s (175 k-points) and 13 s (24 k-points, spin-polarised) on 4 vCPUs.", "r²SCAN+rVV10 relaxation (10 atoms, 24 k-points, 5 steps): 15 s on 4 vCPUs (Intel Xeon).", "r²SCAN+rVV10 single point with band energies, 2 runs (10 atoms, 24 k-points): 16 s (bands at 39 k-points) and 17 s (bands at 13 k-points) on 4 vCPUs (Intel Xeon).", "Together these used 5.3 vCPU-minutes."]}}